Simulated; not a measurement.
{"formula": "Gd2MoO6", "space_group": "I-42m", "property": "electronic permittivity and Born charges", "method": {"name": "HSE06 perturbation theory, with the ions held, on the structure from r²SCAN, in its magnetic order", "program": "dft", "known_error": "In our tests of HSE06 on 15 magnetic insulators, beside four in which it gave no value or didn't finish, the electronic permittivity was typically 6% from the measured one, and no crystal's mean error was much over 10%, except in two compounds of Eu, whose values were 20 and 51% too high."}, "notes": ["The indices and the reflectance, at normal incidence, hold well below the gap and above the vibrations, and the polarisability is by Clausius and Mossotti's relation. A single permittivity is a mean over directions, and the single index and the reflectance follow from the mean electronic permittivity. The principal indices are listed lowest first, and the birefringence is their spread.", "Tensors have x along a and y in the plane of a and b, and a Born tensor is that of the atom at its site's listed position, with a row for each direction of the field. An element's sites are numbered in the structure's order.", "The structure's stability wasn't tested in HSE06.", "The remaining notes are on the crystal's structure and ground state.", "In a wide-gap oxide of Ti, V, Nb, Ta, Mo or W, the gap in r²SCAN is typically 0 to 15% below the measured edge of absorption, by our tests.", "r²SCAN can choose the wrong magnetic order, or give one to a crystal that really has none."], "values": {"electronic_permittivity": 3.74, "refractive_index": 1.93, "principal_refractive_indices": [1.923, 1.94, 1.94], "birefringence": 0.017, "reflectance_below_the_gap": 0.101, "electronic_polarisability_Å3_per_formula_unit": 15.1, "electronic_permittivity_tensor": [[3.77, 0, 0], [0, 3.77, 0], [0, 0, 3.7]], "born_charges_e": [{"site": "Gd", "mean": 4.16, "tensor": [[4.18, -0.65, 0], [-0.65, 4.18, 0], [0, 0, 4.12]]}, {"site": "Mo", "mean": 4.47, "tensor": [[4.54, 0, 0], [0, 4.54, 0], [0, 0, 4.33]]}, {"site": "O1", "mean": -2.54, "tensor": [[-2.81, 0.03, 0], [-0.03, -2.81, 0], [0, 0, -2.0]]}, {"site": "O2", "mean": -1.93, "tensor": [[-1.82, -0.95, -1.26], [-0.95, -1.82, -1.26], [-1.12, -1.12, -2.15]]}]}, "structure": {"cell": {"a": 4.127, "c": 15.593}, "sites": [["Gd", "4e", 0, 0, 0.317], ["Mo", "2a", 0, 0, 0], ["O", "4d", 0, 0.5, 0.25], ["O", "8i", 0.2393, 0.2393, 0.0692]], "relaxed_in": "r²SCAN", "starting_structure": "a calculated one from the Alexandria database"}, "ground_state": {"method": "r²SCAN", "program": "dft", "energy_above_hull_meV_per_atom": 77, "magnetic_order": "antiferromagnetic"}, "notes_on_the_results": {"notes": ["The remaining notes are on the crystal's structure and ground state.", "The crystal lies 77 meV per atom above another structure of this formula, one from the Materials Project in space group C2/c."]}, "run_times": {"this_property": ["HSE06 single point (9 atoms, 25 k-points, spin-polarised): 15 s on 16 vCPUs (Intel Xeon).", "HSE06 DFPT permittivity and Born charges with their ground state (9 atoms, 25 k-points, further k-points of its own for the field's response, spin-polarised): 1.9 min on 16 vCPUs (Intel Xeon).", "Together these used 34 vCPU-minutes."]}}